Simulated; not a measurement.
{"material": "amorphous Hf₄₈Nb₂₂La₂₀Ba₁₀ oxide", "nominal_atomic_percent": {"Ba": 3.44, "Hf": 16.49, "La": 6.87, "Nb": 7.56, "O": 65.64}, "how_its_cells_were_made": "The learned potential PET-MAD-S 1.6 cooled 6 melts of about 98 atoms (starting temperature 4300 to 4500 K) at 95 to 99 K/ps, with its pressure corrected to DFT's, to 45% of their starting temperature, and then to 300 K in a few ps. VASP, in r²SCAN+rVV10 without spin, then relaxed each glass's atoms and volume at 0 K. Springs kept the hot anions from pairing. So fast a quench leaves more disorder than a real glass has, and the composition may really crystallise or unmix.", "cell": "Number 5 of 6. One cell's values scatter about the glass's.", "atoms_in_the_cell": {"Ba": 3, "Hf": 16, "La": 6, "Nb": 8, "O": 64}, "structure": {"method": "A learned potential's quench, last relaxed in r²SCAN+rVV10 by our DFT code.", "cubic_cell_side_angstrom": 10.998, "positions_angstrom": {"Ba": [[10.37, 1.88, 3.76], [10.73, 8.74, 1.52], [9.74, 2.17, 10.67]], "Hf": [[5.53, 4.16, 1.06], [4.25, 9.97, 2.2], [6.99, 3.01, 4.2], [3.74, 2.3, 3.51], [3.4, 6.57, 0.52], [10.0, 5.5, 4.97], [7.37, 0.05, 2.25], [1.8, 9.13, 9.38], [2.44, 3.74, 9.59], [1.9, 4.37, 5.41], [4.21, 2.71, 7.04], [4.7, 10.76, 5.32], [5.48, 8.62, 7.87], [1.85, 0.69, 6.82], [0.35, 6.38, 9.87], [1.69, 4.4, 2.0]], "La": [[10.04, 8.48, 7.59], [4.45, 6.51, 3.88], [7.93, 0.59, 7.01], [7.87, 6.3, 10.17], [4.64, 0.76, 10.17], [7.0, 5.76, 6.6]], "Nb": [[1.88, 9.72, 4.3], [1.79, 0.87, 1.07], [3.05, 6.52, 7.55], [9.31, 5.17, 2.03], [7.52, 9.92, 10.33], [8.43, 8.36, 4.42], [10.4, 3.63, 7.44], [6.52, 3.28, 9.23]], "O": [[2.86, 2.5, 5.47], [1.88, 2.35, 2.53], [3.03, 4.47, 7.26], [4.12, 8.39, 1.04], [3.85, 8.89, 3.96], [0.35, 5.3, 6.39], [6.06, 9.89, 6.5], [8.25, 3.97, 9.19], [3.22, 5.74, 9.38], [2.89, 9.92, 6.02], [1.33, 7.27, 8.08], [8.2, 1.96, 5.32], [0.45, 2.82, 6.09], [0.87, 0.17, 5.06], [0.03, 0.54, 1.43], [10.88, 8.57, 9.8], [4.02, 0.71, 7.2], [8.98, 4.39, 6.4], [9.07, 7.06, 5.82], [3.79, 0.94, 1.49], [6.14, 4.81, 4.73], [7.04, 7.52, 8.29], [5.86, 10.59, 3.52], [5.77, 9.8, 9.45], [4.34, 2.91, 9.14], [5.91, 4.95, 10.12], [8.58, 10.03, 8.79], [1.41, 5.06, 0.08], [6.2, 2.51, 0.02], [7.94, 8.4, 0.2], [5.47, 3.0, 2.73], [2.14, 2.19, 8.15], [9.99, 6.26, 0.53], [9.79, 1.99, 8.02], [0.96, 10.31, 7.94], [3.15, 4.29, 3.7], [5.35, 1.87, 5.18], [5.15, 6.03, 1.68], [2.44, 6.29, 2.22], [4.84, 6.91, 6.85], [0.56, 4.77, 3.81], [3.36, 0.39, 3.94], [9.68, 6.43, 8.73], [3.55, 8.35, 8.52], [8.79, 9.63, 5.75], [1.61, 2.28, 10.83], [2.65, 6.31, 5.65], [8.44, 0.12, 0.45], [6.03, 3.66, 7.35], [9.42, 6.78, 3.24], [7.88, 1.86, 2.69], [2.37, 10.65, 10.59], [7.71, 4.77, 1.24], [0.56, 8.5, 4.31], [5.98, 10.52, 0.89], [2.04, 10.04, 2.33], [1.82, 7.64, 10.81], [8.62, 9.62, 2.96], [6.75, 7.74, 4.56], [8.79, 4.28, 3.77], [0.47, 4.33, 8.92], [6.72, 1.37, 8.86], [10.56, 3.84, 1.63], [3.55, 4.1, 0.7]]}}, "density": {"method": "The volume that VASP's r²SCAN+rVV10 gave after the learned potential's quench.", "known_error": "It was 4% from the measured density (root mean square) in 45 oxide glasses and dense films.", "g_per_cm3": 7.32}, "thermal_conductivity": {"method": "Calculated by the harmonic theory of Allen and Feldman, in r²SCAN+rVV10 without spin, by our plane-wave PAW DFT code. That relaxed the cell's atoms again at its volume, to 0.003 eV/Å, and found its force constants by perturbation theory, at 500 eV and Γ. They were interpolated to 4×4×4 wavevectors, with the long-ranged forces of the Born charges. A mode's diffusivity sums its couplings to the others by the heat flux, and we gave that sum's delta function a Gaussian's standard deviation of 1.1 meV, which is four spacings of the lower half of the modes. The modes have Bose–Einstein statistics, and the structure is frozen at every temperature. Anharmonicity, the long free paths of sound waves, any electrons' heat and a film's interfaces are left out.", "known_error": "It usually reads low, and it failed its check on films. For about 55 bulk oxide glasses at room temperature, it gave a median 0.8 of the measured value, and 0.65 to 1.1 for eight in ten. About a quarter of those were measured as diffusivities, which we multiplied by our own heat capacities. For 19 oxide and nitride films the median was 0.8 too, but that range was 0.5 to 1.6, and it predicted the changes between one laboratory's films no better than assuming none. In–Zn and In–Ga–Zn oxides read 0.45 to 0.75, and no oxide of Hf or Zr could be checked. Other temperatures are nearly unchecked, and the cold values can be much lower still, as Si₃N₄'s was at 100 K.", "at_300_k_w_per_m_k": 0.693, "along_x_y_and_z_at_300_k_w_per_m_k": [0.662, 0.677, 0.741], "by_temperature_w_per_m_k": {"100 K": 0.359, "150 K": 0.483, "200 K": 0.576, "250 K": 0.644, "300 K": 0.693, "400 K": 0.755, "500 K": 0.79, "600 K": 0.811}}, "dielectric_response": {"method": "Perturbation theory in r²SCAN+rVV10 by our DFT code, on a shifted 2×2×2 mesh, with the ions' part from the harmonic modes at Γ. One soft mode can dominate that part in a cell.", "known_error": "These weren't themselves checked against measurements. In 356 oxide cells both constants were a median 2% above those of a method in VASP, whose static constant erred by about 25% against measured oxides. That one was 1.6 to 1.8 times too high for five of nine films with much La or Zr, and only 0.4 to 0.6 of the four highest measured constants, those of Nb₂O₅, SrTa₂O₆, LaLuO₃ and a bismuth borate.", "electronic_dielectric_constant": 4.31, "static_dielectric_constant": 19.7, "mean_born_charges_e": {"Ba": 2.87, "Hf": 4.89, "La": 4.4, "Nb": 5.42, "O": -2.45}}, "run_times": ["r²SCAN+rVV10 relaxation, perturbation theory with a field and Allen–Feldman sums in our DFT code (97 atoms): 772 s on 16 vCPUs (AMD EPYC)."]}